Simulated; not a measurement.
{"formula": "RhAt3", "space_group": "C2/m", "property": "refractive index and optical absorption", "method": {"name": "r²SCAN+rVV10 by independent particles, moved to HSE06's gap, without excitons, local fields, phonons or spin–orbit coupling", "program": "dft", "known_error": "In our test on PbTe, whose gap spin–orbit coupling nearly closes, this method falsely made it a solar cell of 28% efficiency."}, "notes": ["Local fields would lower the index and the absorption most for light polarised perpendicular to its layers. In our tests on four layered semiconductors, that index less the one within the layers was 0.2 to 0.6 too high, so a large birefringence may be half the real one, and a small one many times too small or of the wrong sign. If p, d or f levels of At form a band edge, spin–orbit coupling mixes them, which can brighten a weak or forbidden transition, though not one that parity forbids.", "The onsets share the error of HSE06's gap. In our tests on 13 compounds of Ru, Rh or Os without moments, to which it gave under 2.3 eV, HSE06's gap was always wider than the measured one, by 0.35 eV on average.", "Coordinates of k are in the reciprocal axes of the conventional cell.", "The remaining notes are on the crystal's structure and ground state.", "Nearly all the compounds of At from which the hull is built are copies of like elements' compounds, so a missing competing phase is likelier than usual.", "Spin–orbit coupling, left out unless a result names it, is strong in At. In our r²SCAN tests it raised four astatides' formation energies by 0.2 eV per At atom, lowered KAtF₄'s by as much, and narrowed the astatides' gaps by up to 0.9 eV.", "With spin–orbit coupling a gap in r²SCAN+rVV10 is usually too narrow, so it needn't be nearer the real one than the gap without."], "caution": "Some of these results are doubtful; see the notes after them.", "values": {"refractive_index_at_long_wavelengths": 3.3, "electronic_permittivity": 10.9, "refractive_index_at_589_nm": 4.22, "refractive_index_at_589_nm_by_polarisation": {"nearly perpendicular to the ab plane": 3.78, "at 6° from a": 4.32, "along b": 4.55}, "birefringence_at_long_wavelengths": 0.214, "birefringence_at_589_nm": 0.769, "abbe_number": null, "onset_of_direct_absorption_at_1_per_μm_eV": 1.49, "onset_above_band_gap_eV": 0.24, "onset_of_direct_absorption_at_10_per_μm_eV": 1.65, "direct_absorption_at_589_nm_per_μm": 34, "efficiency_of_an_ideal_solar_cell_0.5_μm_thick_by_direct_absorption_percent": 25.3}, "structure": {"cell": {"a": 6.999, "b": 12.12, "c": 6.967, "beta": 107.72}, "sites": [["Rh", "4g", 0, 0.1666, 0], ["At", "4i", 0.22, 0, 0.2386], ["At", "8j", 0.2536, 0.1759, 0.7652]], "relaxed_in": "r²SCAN+rVV10", "starting_structure": "a guess, made by putting other elements into another crystal's structure, with its cell estimated from like compounds, by learned potentials and a fit to DFT's volumes"}, "ground_state": {"method": "r²SCAN+rVV10", "program": "dft", "energy_above_hull_meV_per_atom": 0, "magnetic_order": "none"}, "notes_on_the_results": {"notes": ["Spin–orbit coupling takes much of HSE06's gap, so this spectrum, which lacks it, may be far from the real one.", "Every transition is moved up by 0.49 eV, which makes the least direct gap 1.49 eV, as in HSE06. The band gap in HSE06 is 1.25 eV, and without phonons nothing is absorbed between the two.", "The transition across r²SCAN+rVV10's least direct gap, at a point near k = (0.37, 0.33, 0.04), is weak: its Kane energy 2|p|²/m is 0.10 eV, as a mean over polarisations. The first transition at that point whose mean Kane energy is 1 eV or more lies 1.22 eV higher.", "The polarisations' onsets lie close together: their spread, from where one reaches 1 per μm to where all do, is 0.05 eV.", "Up to 8 eV, the mean ε₂, smoothed by 0.1 eV, has peaks of 16 at 2.4 eV, 3.9 at 5.2 eV and 5.7 at 7.1 eV.", "Light of 589 nm lies above the direct gap, so the index there is the real part of a complex one, which we haven't tested and which can change fast with the wavelength. The mean index doesn't rise from 656 nm to 486, where it is 4.33 and 3.18, so it has no Abbe number.", "Sunlight (AM1.5G) offers 37.8 mA/cm² above the band gap of 1.25 eV, of which a film 500 nm thick on a mirror, with no reflection at its front, absorbs 29.2 by direct transitions. With only the radiative loss of a perfect absorber with that gap, a film's efficiency would be 25.3%.", "Spin–orbit coupling, which is left out, narrows the least direct gap by 0.99 eV, and may move the onsets by as much. A solar cell's efficiency could be far from this one.", "Spin–orbit coupling may invert these bands, which would make this spectrum's edge false.", "The remaining notes are on the crystal's structure and ground state.", "At its size, the gap in r²SCAN+rVV10 is typically 20 to 40% too narrow, by our tests, and can be under half the real one.", "Spin–orbit coupling takes the ground state's density of states at the Fermi level from 0.00 to 0.12 per eV per atom."]}, "run_times": {"this_property": ["HSE06 single point with band energies (8 atoms, 4×4×4 k-mesh, bands at 6 k-points): 47 s on 16 vCPUs (AMD EPYC).", "r²SCAN+rVV10 single point with independent-particle optics, 2 runs (8 atoms, 5×5×5 k-mesh): 58 s (1 k-point for the optics, 24 empty bands) and 15 min (59 empty bands, k·p interpolation between the k-points) on 4 vCPUs (Intel Xeon).", "Together these used 77 vCPU-minutes."]}}